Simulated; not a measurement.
{"formula": "Zr6In2C", "space_group": "P4/mmm", "property": "Bader charges", "method": {"name": "r²SCAN, with Bader's analysis of the density", "program": "our DFT code", "known_error": "In our tests on over 100 crystals, our DFT code's and VASP's mean charges of an element differed by 0.01 e in the median, and by about 0.3 e at most, in perchlorates, where our DFT code's match a calculation with all the electrons."}, "notes": ["Sites are numbered by element in the order of the structure's list, and are given only where an element's atoms differ by 0.05 e or more.", "A Bader charge is not an oxidation state: in a salt it's usually smaller, and in an alloy it also counts how the atoms share the space.", "Our own script averages the atoms' charges, and gives any maximum of the density on a bond between two like atoms of a non-metal or metalloid to those atoms.", "Electrons between the atoms, as in an electride, count as an atom's unless the density has a maximum there."], "caution": "The crystal's structure or ground state is in some doubt; see the notes after the results.", "values": {"mean_charges_e": {"Zr": 0.9, "In": -1.53, "C": -2.33}, "charges_of_unlike_sites_e": {"Zr1": 0.4, "Zr2": 1.36, "Zr3": 0.93}, "mean_basin_volumes_Å3": {"Zr": 18.4, "In": 30.1, "C": 14.8}}, "structure": {"cell": {"a": 4.562, "c": 8.9}, "sites": [["Zr", "2e", 0, 0.5, 0.5], ["Zr", "2f", 0, 0.5, 0], ["Zr", "2g", 0, 0, 0.2592], ["In", "2h", 0.5, 0.5, 0.2502], ["C", "1a", 0, 0, 0]], "relaxed_in": "r²SCAN", "starting_structure": "a calculated one, made by putting other elements into a structure from the Materials Project or the Crystallography Open Database and relaxing it with the learned potential PET-OMat"}, "ground_state": {"method": "r²SCAN", "program": "our DFT code", "energy_above_hull_meV_per_atom": 39, "magnetic_order": "antiferromagnetic"}, "notes_on_the_results": {"notes": ["The remaining notes are on the crystal's structure and ground state.", "DFT often gives a metal weak moments that the real one lacks, so this one's may not be real."]}, "run_times": {"this_property": ["Our DFT code, r²SCAN single point with Bader charges (9 atoms, 486 k-points, spin-polarised): 53 s on 16 vCPUs (AMD EPYC)."]}}